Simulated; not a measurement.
{"formula": "Na3GaCr2S6", "space_group": "C2/m", "property": "refractive index and optical absorption", "method": {"name": "r²SCAN by independent particles, moved to HSE06's gap, without excitons, local fields, phonons or spin–orbit coupling", "program": "dft", "known_error": "We have no test on magnets, and in our tests on 54 other crystals with direct gaps over 1.2 eV, it missed the refractive index measured below the gap by 3% on average."}, "notes": ["In a magnet one shift for all transitions is crude, and those within an ion's own shell, which colour many such crystals, are missing. Its magnetic order, with its orbitals, has less symmetry than the given structure, and so adds to any difference between polarisations. Domains, or warmth, would average that part out.", "HSE06 can open a false gap in a magnetic chalcogenide, pnictide or intermetallic compound of V, Cr, Fe, Co or Ni that is really a metal, or make a real gap far too wide: in one of our tests three times the measured one.", "The onsets share the error of HSE06's gap. In our tests on 44 magnetic insulators of 3d metals, HSE06 missed the measured gap, mostly an edge of absorption, by 0.7 eV on average, and was usually too wide.", "The remaining notes are on the crystal's structure and ground state.", "r²SCAN can choose the wrong magnetic order, or give one to a crystal that really has none."], "caution": "The crystal's structure or ground state is in some doubt; see the notes after the results.", "values": {"refractive_index_at_long_wavelengths": 2.53, "electronic_permittivity": 6.39, "refractive_index_at_589_nm": 2.74, "refractive_index_at_589_nm_by_polarisation": {"perpendicular to the ab plane": 2.5, "at 35° from a": 2.85, "at 35° from b": 2.86}, "birefringence_at_long_wavelengths": 0.257, "birefringence_at_589_nm": 0.363, "abbe_number": 8.0, "onset_of_direct_absorption_at_1_per_μm_eV": 2.99, "onset_above_band_gap_eV": 0.14, "onset_of_direct_absorption_at_10_per_μm_eV": 3.12, "direct_absorption_at_589_nm_per_μm": 0, "efficiency_of_an_ideal_solar_cell_0.5_μm_thick_by_direct_absorption_percent": 4.5}, "structure": {"cell": {"a": 6.205, "b": 10.762, "c": 6.814, "beta": 107.73}, "sites": [["Na", "2a", 0, 0, 0], ["Na", "4g", 0, 0.334, 0], ["Ga", "2d", 0, 0.5, 0.5], ["Cr", "4h", 0, 0.167, 0.5], ["S", "4i", 0.2292, 0, 0.7016], ["S", "8j", 0.2362, 0.3314, 0.7023]], "relaxed_in": "r²SCAN", "starting_structure": "a calculated one from the Alexandria database"}, "ground_state": {"method": "r²SCAN", "program": "dft", "energy_above_hull_meV_per_atom": 39, "magnetic_order": "antiferromagnetic"}, "notes_on_the_results": {"notes": ["Every transition is moved up by 0.70 eV, which makes the least direct gap 2.97 eV, as in HSE06. The band gap in HSE06 is 2.86 eV, and without phonons nothing is absorbed between the two.", "The transition across r²SCAN's least direct gap is forbidden or nearly so: its Kane energy 2|p|²/m is under 0.01 eV. The first transition at that point whose mean Kane energy is 1 eV or more lies 0.30 eV higher.", "Some polarisation reaches 1 per μm at 2.99 eV, and at 3.07 eV all of them do, a spread of 0.08 eV. The first polarisation lies at 31° from a and the last nearly perpendicular to the ab plane, 89° apart.", "Up to 10 eV, the mean ε₂, smoothed by 0.1 eV, has 5 peaks, of which the lowest in energy and the most prominent are 6.9 at 3.6 eV, 7.3 at 4.1 eV, 8.7 at 5.0 eV and 7.0 at 7.0 eV.", "Sunlight (AM1.5G) offers 2.7 mA/cm² above the band gap of 2.86 eV, of which a film 500 nm thick on a mirror, with no reflection at its front, absorbs 1.9 by direct transitions. With only the radiative loss of a perfect absorber with that gap, a film's efficiency would be 4.5%.", "The remaining notes are on the crystal's structure and ground state.", "Without a U, the gap in r²SCAN of a compound with moments on an open d shell can be several times too narrow."]}, "run_times": {"this_property": ["HSE06 single point with band energies (24 atoms, 18 k-points, bands at 7 k-points, spin-polarised): 77 s on 16 vCPUs (Intel Xeon).", "r²SCAN single point with independent-particle optics (24 atoms, 96 k-points, 210 bands, k·p interpolation between the k-points, spin-polarised): 3.2 min on 16 vCPUs (Intel Xeon).", "r²SCAN single point with independent-particle optics (24 atoms, 96 k-points, 1 k-point for the optics, 57 empty bands, spin-polarised): 3.9 min on 16 vCPUs (Intel Xeon).", "Together these used 2.2 vCPU-hours."]}}